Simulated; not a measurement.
{"formula": "La2ZnCoO6", "space_group": "R-3", "property": "dielectric response", "method": {"name": "r²SCAN+U (U = 2.3 eV on Co) finite displacements for the vibrations and the Born charges, by forces and Berry phases, and HSE06 perturbation theory for the electronic permittivity, at 0 K, in its magnetic order", "program": "dft", "known_error": "In our tests of this method on magnetic insulators in which HSE06 gave a value, most of them with a U, the electronic permittivity was typically 5% from the measured one (12 crystals, whose mean errors reached 10%), and the static one typically 7% (15, many measured at room temperature, whose mean errors reached 21%)."}, "notes": ["Perturbation theory here doesn't take r²SCAN with spin, so the electronic permittivity is HSE06's, on the same structure.", "The indices and the reflectance, at normal incidence, hold well below the gap and above the vibrations, and the polarisability is by Clausius and Mossotti's relation. A single permittivity is a mean over directions, and the single index and the reflectance follow from the mean electronic permittivity. The principal indices are listed lowest first, and the birefringence is their spread.", "Tensors have x along a and y in the plane of a and b, and a Born tensor is that of the atom at its site's listed position, with a row for each direction of the field.", "The listed frequencies are harmonic, at Γ and transverse, with each degenerate set given once. Stability away from Γ wasn't calculated.", "The remaining notes are on the crystal's structure and ground state.", "In our tests on oxides, the gap in r²SCAN with a U missed measured ones by 0.5 eV on average, and was about as often too wide as too narrow.", "r²SCAN+U can choose the wrong magnetic order, or give one to a crystal that really has none."], "caution": "Some of these results are doubtful; see the notes after them.", "values": {"static_permittivity": 26.5, "electronic_permittivity": 6.09, "ionic_permittivity": 20.4, "refractive_index": 2.47, "principal_refractive_indices": [2.45, 2.476, 2.476], "birefringence": 0.026, "reflectance_below_the_gap": 0.179, "electronic_polarisability_Å3_per_formula_unit": 17.4, "static_permittivity_tensor": [[23.4, 0, 0], [0, 23.4, 0], [0, 0, 32.8]], "electronic_permittivity_tensor": [[6.13, 0, 0], [0, 6.13, 0], [0, 0, 6.0]], "born_charges_e": [{"site": "La", "mean": 4.33, "tensor": [[4.48, 0.28, 0], [-0.28, 4.48, 0], [0, 0, 4.03]]}, {"site": "Zn", "mean": 3.01, "tensor": [[3.06, -0.18, 0], [0.18, 3.06, 0], [0, 0, 2.93]]}, {"site": "Co", "mean": 3.09, "tensor": [[2.96, 0.31, 0], [-0.31, 2.96, 0], [0, 0, 3.35]]}, {"site": "O", "mean": -2.46, "tensor": [[-2.31, -0.55, 0.47], [-0.32, -2.68, 0.35], [0.39, 0.62, -2.39]]}], "infrared_active_frequencies_cm-1": [133, 161, 218, 225, 273, 382, 404, 435, 548, 591], "permittivity_that_each_adds": [6.33, 5.21, 1.71, 3.3, 1.05, 0.34, 0.0, 1.16, 0.56, 0.77], "other_optical_frequencies_cm-1": [61, 122, 162, 260, 370, 418, 445, 654], "highest_polar_longitudinal_frequency_cm-1": 681}, "structure": {"cell": {"a": 5.52, "c": 13.186}, "sites": [["La", "6c", 0, 0, 0.2506], ["Zn", "3a", 0, 0, 0], ["Co", "3b", 0, 0, 0.5], ["O", "18f", 0.0161, 0.449, 0.2478]], "relaxed_in": "r²SCAN+U (U = 2.3 eV on Co)", "starting_structure": "a calculated one from the Materials Project"}, "ground_state": {"method": "r²SCAN+U", "program": "dft", "energy_above_hull_meV_per_atom": 0, "magnetic_order": "antiferromagnetic"}, "notes_on_the_results": {"notes": ["Those differ slightly, which adds to the error of any difference between the runs, and can by itself fail a check.", "Of the 20.4 that the ions add to the mean permittivity, 6.33 comes from the vibration at 133 cm⁻¹ (kinetic energy 43% La, 36% O and 13% Co), 5.21 from that at 161 cm⁻¹ (41% La, 25% O, 21% Zn and 13% Co) and 3.30 from that at 225 cm⁻¹ (52% Zn and 44% O). The polar vibrations' mean frequency, weighted by what each adds and taken over inverse squares, is 172 cm⁻¹.", "The lowest optical vibration's kinetic energy is 83% O and 17% La, and the highest one's 100% O.", "The structure's symmetry forbids piezoelectricity.", "For comparison, the crystal was relaxed again and calculated wholly in PBEsol, with a U of 3.32 eV on Co. Its volume there is 1.7% smaller. Its gap on the k-mesh is then 1.37 eV. That gives a mean electronic permittivity of 8.27 and a static one of 29.4, with the lowest vibration at 57 cm⁻¹. That relaxation, and any run in PBEsol with phonons or Berry phases, count in this record's times, but not in its values."]}, "run_times": {"this_property": ["r²SCAN+U finite-difference Γ-point phonons with their ground state (20 atoms, 64 k-points, spin-polarised): 6.5 min on 16 vCPUs (Intel Xeon).", "r²SCAN+U single point with Berry-phase polarisation, 11 runs (20 atoms, 6×6×6 k-mesh, spin-polarised): 20 s to 4.1 min each on 16 vCPUs, summing to 25 min.", "HSE06 single point (20 atoms, 25 k-points, spin-polarised): 2.2 min on 16 vCPUs (Intel Xeon).", "HSE06 DFPT permittivity and Born charges with their ground state (20 atoms, 25 k-points, further k-points of its own for the field's response, spin-polarised): 3.5 min on 32 vCPUs (Intel Xeon).", "PBEsol+U single point (20 atoms, 49 k-points, spin-polarised): 24 s on 4 vCPUs (AMD EPYC).", "PBEsol+U search for the lowest filling of the orbitals, 2 runs (20 atoms, 16 k-points, spin-polarised, light settings): 6 to 75 s each on 4 vCPUs (AMD EPYC).", "PBEsol+U single point, 3 runs (20 atoms, spin-polarised): from 7 s (25 k-points, light settings) to 11 s (49 k-points) on 4 vCPUs (AMD EPYC), summing to 25 s.", "PBEsol+U single point (20 atoms, 196 k-points, spin-polarised): 11 s on 16 vCPUs (AMD EPYC).", "PBEsol+U relaxation (20 atoms, 49 k-points, spin-polarised, 5 steps): 12 s on 16 vCPUs (AMD EPYC).", "PBEsol+U single point with band energies, 3 runs (20 atoms, 196 k-points, spin-polarised): from 13 s (bands at 23 k-points) to 16 s (bands at 48 k-points) on 16 vCPUs (AMD EPYC), summing to 42 s.", "PBEsol+U DFPT Γ-point phonons, permittivity and Born charges with their ground state (20 atoms, 108 k-points, 144-point k-mesh for the field's response in a reduced basis, spin-polarised): 68 min on 16 vCPUs (Intel Xeon).", "Together these used 29 vCPU-hours."]}}